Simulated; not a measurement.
{"formula": "VNi2Ir2", "space_group": "C2/m", "property": "electric field gradients and quadrupole couplings", "method": {"name": "r²SCAN", "program": "our DFT code", "known_error": "These runs use our DFT code's usual PAW data, as the ground state did."}, "notes": ["The gradients are for atoms at rest. Vzz is the tensor's principal value of largest size. A coupling is the size of eQVzz/h, for the isotope's tabulated quadrupole moment Q (Stone, IAEA, INDC(NDS)-0833, 2021).", "Spin–orbit coupling is left out, which can move the gradients at and beside Ir. In our tests it moved some heavy elements' by next to nothing, and Bi's in Bi₂Se₃ by over half.", "The gradients are those of the magnetic state, whose order, uneven filling of the orbitals or slight distortion can give a site a gradient or an asymmetry that the structure's symmetry forbids. Where it makes a site's atoms differ, the largest is given. An NQR line leaves out the hyperfine field of that order, which would split it."], "caution": "Some of these results are doubtful; see the notes after them.", "values": {"sites": {"V": {"Vzz_1e21_V_per_m2": 2.82, "asymmetry": 0.15, "isotope": "51V", "quadrupole_coupling_size_MHz": 3.54, "highest_NQR_line_MHz": 0.757}, "Ni": {"Vzz_1e21_V_per_m2": 0.92, "asymmetry": 0.36, "isotope": "61Ni", "quadrupole_coupling_size_MHz": 3.62, "highest_NQR_line_MHz": 1.85}, "Ir": {"Vzz_1e21_V_per_m2": -6.16, "asymmetry": 0.5, "Vzz_axis": "at 22° to its shortest bond (to Ni)", "isotope": "191Ir", "quadrupole_coupling_size_MHz": 122, "highest_NQR_line_MHz": 63.2}}}, "structure": {"cell": {"a": 8.147, "b": 3.688, "c": 5.74, "beta": 133.55}, "sites": [["V", "2a", 0, 0, 0], ["Ni", "4i", 0.1982, 0, 0.591], ["Ir", "4i", 0.4047, 0, 0.2046]], "relaxed_in": "r²SCAN", "starting_structure": "a calculated one from the Alexandria database"}, "ground_state": {"method": "r²SCAN", "program": "our DFT code", "energy_above_hull_meV_per_atom": 98, "magnetic_order": "ferromagnetic", "kind_of_order_is_decided_in_this_method": false}, "notes_on_the_results": {"notes": ["By Löwdin's projections in our DFT code, Ir's d orbitals hold 7.95 electrons, and dxy + dx²−y² − (dxz + dyz)/2 − dz² is −0.03, with z along the axis of Vzz. These counts move charge from anions to cations, so they compare only between sites with like neighbours, and to about 0.03 electron. A positive imbalance makes Vzz more positive, but uneven p orbitals, which aren't counted, often outweigh it.", "The gradient at Ir is less sure than the known error says.", "The gradient at Ni is less sure than the known error says. In our repeats of gradients over 0.3 × 10²¹ V/m² that passed our other checks, our DFT code's and VASP's sizes differed by over a quarter at 17 of 48 sites of Ni, against 4% of the sites of most other elements.", "At V and Ni, a coarser mesh of k-points may change the gradient by up to a quarter, or by 0.04 × 10²¹ V/m² where it is small.", "The remaining notes are on the crystal's structure and ground state.", "The magnetic order is undecided, since the lowest states are too close to rank with confidence. DFT often gives a metal weak moments that the real one lacks, so this one's may not be real.", "Spin–orbit coupling takes the ground state's largest spin moment from 0.33 to 0.19 μB."]}, "run_times": {"this_property": ["Our DFT code, r²SCAN single point with electric field gradients (5 atoms, 6,600 k-points, spin-polarised): 1.8 min on 16 vCPUs (Intel Xeon).", "Our DFT code, r²SCAN single point with electric field gradients on a coarser k-mesh as a check (5 atoms, 3,072 k-points, spin-polarised): 83 s on 16 vCPUs (Intel Xeon).", "Our DFT code, r²SCAN single point (5 atoms, 1,440 k-points, spin-polarised): 66 s on 16 vCPUs (Intel Xeon).", "Together these used 68 vCPU-minutes."]}}